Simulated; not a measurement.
{"formula": "AgGaSe2", "space_group": "P-4m2", "property": "lattice thermal conductivity", "of": {"temperature_K": 300}, "method": {"name": "the phonons' Boltzmann equation with three-phonon, four-phonon and isotope scattering, and wave-like tunnelling between branches, on forces from r²SCAN+rVV10", "program": "The DFT code, phono3py 4.13 and FourPhonon 1.3, with our own scripts for the force constants", "known_error": "In our test of r²SCAN near 300 K on 7 crystals with such strongly damped phonons, it was typically a factor of 1.4 from the measured value, and mostly too low."}, "notes": ["The crystal is taken as perfectly ordered, and any mixing of its elements on one kind of site, as in a solid solution, would usually lower the conductivity, and greatly if their masses differ widely.", "The conductivity is a mean over directions, for the perfect lattice as it is at 0 K, whether or not that survives to this temperature.", "The force constants were fitted to the forces in 128 randomly displaced supercells, with Born charges found by perturbation theory with r²SCAN.", "The strongest bonds set the cubic forces' share, which says little of a loosely held atom.", "The carriers' medians are weighted by the heat that each mode carries, and that of the free path needn't be the product of the other two. These medians follow whichever modes still carry the heat, so more scattering can raise them.", "Branches are counted from the lowest at each wavevector.", "The phonons' mesh has 3,971 wavevectors, and a listed mode's share of the heat is that of all its equivalent wavevectors together. The modes nearest Γ also stand for the longer waves that the mesh misses, so their shares, and those of the lowest frequencies, depend on the mesh. The four-phonon rates are sampled at random, so the lifetime and share of a mode that is scattered mostly that way can be far off.", "Tunnelling between branches is in the conductivity, and is left out of the shares of the heat and of the medians.", "Wavevectors q are in the reciprocal axes of the conventional cell.", "The remaining notes are on the crystal's structure and ground state.", "r²SCAN+rVV10 puts Cu's and Ag's filled d levels too high, so such a compound's gap is typically 0.6 to 1.1 eV too narrow, and can close."], "caution": "Some of these results are doubtful; see the notes after them.", "values": {"conductivity_W_per_m_K": 1.2, "conductivity_by_axis_W_per_m_K": {"a": 1.4, "b": 1.4, "c": 0.72}, "isotopically_pure_conductivity_W_per_m_K": 1.2, "conductivity_in_100_nm_grains_W_per_m_K": 1.0, "conductivity_by_axis_within_one_100_nm_grain_W_per_m_K": {"a": 1.2, "b": 1.2, "c": 0.62}, "frequency_below_which_heat_is_carried_in_100_nm_grains_cm-1": {"50%": 61, "90%": 141}, "percent_of_heat_by_the_lowest_three_branches_in_100_nm_grains": 38, "lattice_thermal_diffusivity_mm2_per_s": 0.73, "isochoric_heat_capacity_MJ_per_m3_K": 1.62, "heat_carriers": {"median_free_path_nm": 6.3, "median_speed_km_per_s": 1.9, "median_lifetime_ps": 2.7, "percent_of_heat_capacity_that_carries_half_the_heat": 3.7}, "frequency_below_which_heat_is_carried_cm-1": {"50%": 58, "90%": 133}, "percent_of_heat_by_frequency_cm-1": {"0 to 25": 22, "25 to 50": 21, "50 to 75": 30, "75 to 100": 12, "100 to 125": 4, "125 to 150": 3, "150 to 175": 1, "175 to 200": 1, "200 to 225": 0, "225 to 250": 3, "over 250": 3}, "percent_of_heat_by_branch": {"1": 10, "2": 18, "3": 16, "4": 24, "5": 21, "6": 3, "7 to 12": 9}, "modes_that_carry_the_most_heat": [{"branch": 2, "at": "q = (1/19, 0, 0)", "equivalent_wavevectors": 4, "frequency_cm-1": 9, "speed_km_per_s": 1.9, "lifetime_ps": 93, "percent_of_heat": 2.5}, {"branch": 1, "at": "q = (1/19, 0, 0)", "equivalent_wavevectors": 4, "frequency_cm-1": 5, "speed_km_per_s": 1.1, "lifetime_ps": 230, "percent_of_heat": 2.1}, {"branch": 3, "at": "q = (0, 0, 1/11)", "equivalent_wavevectors": 2, "frequency_cm-1": 19, "speed_km_per_s": 4.0, "lifetime_ps": 30, "percent_of_heat": 1.9}, {"branch": 3, "at": "q = (1/19, 0, 0)", "equivalent_wavevectors": 4, "frequency_cm-1": 17, "speed_km_per_s": 3.5, "lifetime_ps": 13, "percent_of_heat": 1.1}, {"branch": 3, "at": "q = (1/19, 0, 1/11)", "equivalent_wavevectors": 8, "frequency_cm-1": 25, "speed_km_per_s": 3.3, "lifetime_ps": 8.4, "percent_of_heat": 1.1}, {"branch": 2, "at": "q = (2/19, 1/19, 0)", "equivalent_wavevectors": 8, "frequency_cm-1": 19, "speed_km_per_s": 2.0, "lifetime_ps": 29, "percent_of_heat": 1.1}, {"branch": 2, "at": "q = (1/19, 0, 1/11)", "equivalent_wavevectors": 8, "frequency_cm-1": 11, "speed_km_per_s": 1.5, "lifetime_ps": 30, "percent_of_heat": 0.9}, {"branch": 1, "at": "q = (1/19, 0, 1/11)", "equivalent_wavevectors": 8, "frequency_cm-1": 8, "speed_km_per_s": 1.2, "lifetime_ps": 46, "percent_of_heat": 0.9}], "heat_capacity_weighted_anharmonic_linewidth_percent_of_frequency": 6.7, "cubic_forces_at_classical_thermal_displacements_percent_of_harmonic": 22, "four_phonon_percent_of_heat_carrying_phonons_scattering": 31, "tunnelling_percent_of_conductivity": 9}, "measured": ["Measured on AgGaSe2 (chalcopyrite, I-42d): thermal conductivity 1 W/(m K).", "Measured on AgGaSe2 (I-42d): thermal conductivity 1.1 W/(m K) (single crystal, in the basal plane).", "Measured on AgGaSe2 (I-42d): thermal conductivity 1 W/(m K) (single crystal, along c).", "Measured on AgGaSe2 (chalcopyrite, I-42d): thermal conductivity 1.1 W/(m K) (single crystal).", "Measured on AgGaSe2 (I-42d): thermal conductivity 1 W/(m K) (295 K)."], "structure": {"cell": {"a": 3.929, "c": 6.329}, "sites": [["Ag", "1a", 0, 0, 0], ["Ga", "1c", 0.5, 0.5, 0.5], ["Se", "2g", 0, 0.5, 0.2747]], "relaxed_in": "r²SCAN+rVV10", "starting_structure": "a calculated one from the Materials Project"}, "ground_state": {"method": "r²SCAN+rVV10", "program": "dft", "energy_above_hull_meV_per_atom": 35, "magnetic_order": "none"}, "notes_on_the_results": {"notes": ["The conductivity would be 48% higher without four-phonon scattering, and 1% lower in the relaxation-time approximation.", "Our own correction for the longest sound waves, which phono3py's mesh samples poorly, gives 5% of the conductivity.", "The grains' walls are taken to scatter every phonon. The conductivity in grains includes 0.11 W/(m K) of tunnelling, which was calculated again with the walls' scattering added to the modes' widths. The values by axis within one grain include tunnelling.", "Tunnelling isn't calculated again for the mean values without four-phonon scattering and with one isotope of each element, but is held at 0.11 W/(m K).", "By the fitted force constants, the lowest optical mode at Γ is 34 cm⁻¹, moving the atoms mostly perpendicular to c, with 42% of its kinetic energy on Ag, 31% on Se and 27% on Ga; and the lowest mode of the waves that double the cell, at R, is 21 cm⁻¹, moving the atoms mostly perpendicular to c, with 73% of its kinetic energy on Ag and 27% on Se. Under 40 cm⁻¹ the fit can be off by tens of cm⁻¹, and can hide a weak instability. A mode can be low because its atoms are heavy, so these shares needn't show which atom is held most loosely.", "At 300 K its phonons are strongly damped. Heat then also shifts their frequencies, which is left out, and can change the value by a third or more.", "A separate calculation of its harmonic spectrum, by frozen waves, found no imaginary mode at its own wavevectors.", "The remaining notes are on the crystal's structure and ground state.", "The crystal lies 35 meV per atom above another structure of this formula, a measured one (COD 1509351) in space group I-42d."]}, "run_times": {"this_property": ["Drawing of randomly displaced supercells: 1 s on 4 vCPUs (AMD EPYC).", "r²SCAN+rVV10 single point, 132 runs: from 8 s (16 atoms, 48 k-points) to 90 s (32 atoms, 4×4×4 k-mesh) on 16 vCPUs, summing to 43 min.", "r²SCAN DFPT permittivity and Born charges with their ground state (4 atoms, 384 k-points, further k-points of its own for the field's response): 55 s on 4 vCPUs (AMD EPYC).", "phono3py and FourPhonon, phonon Boltzmann transport with three-phonon scattering and randomly sampled four-phonon processes, after a fit of force constants to given forces (4 atoms, 3,971 three-phonon q-points): 2.5 min on 16 vCPUs (AMD EPYC).", "Together these used 12 vCPU-hours."]}}